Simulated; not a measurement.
{"formula": "NaIrO3", "space_group": "Cmcm", "property": "electric field gradients and quadrupole couplings", "method": {"name": "r²SCAN", "program": "our DFT code", "known_error": "In our tests on 74 crystals, 83 quadrupole couplings of various elements lay typically 10% from the measured ones, and within 25% four times in five, though small ones can be far off."}, "notes": ["The gradients are for atoms at rest. Vzz is the tensor's principal value of largest size. A coupling is the size of eQVzz/h, for the isotope's tabulated quadrupole moment Q (Stone, IAEA, INDC(NDS)-0833, 2021). A site's number counts its element's sites in the structure's order. The gradients are calculated with harder PAW data than usual, which can change the gradients at elements other than Ir by about a tenth.", "Spin–orbit coupling is left out, which can move the gradients at and beside Ir. In our tests it moved some heavy elements' by next to nothing, and Bi's in Bi₂Se₃ by over half.", "The gradient at Ir is less sure than the known error says. In our repeats of gradients over 0.3 × 10²¹ V/m² that passed our other checks, our DFT code's and VASP's sizes differed by over a quarter at 17 of 48 sites of Ni and 12 of 44 of Ir, against 4% of all others."], "caution": "Some of these results are doubtful; see the notes after them.", "values": {"sites": {"Na": {"Vzz_1e21_V_per_m2": 0.42, "asymmetry": 0.15, "isotope": "23Na", "quadrupole_coupling_size_MHz": 1.05, "highest_NQR_line_MHz": 0.526}, "O1": {"Vzz_1e21_V_per_m2": 8.57, "asymmetry": 0.29, "isotope": "17O", "quadrupole_coupling_size_MHz": 5.31, "highest_NQR_line_MHz": 1.57}, "O2": {"Vzz_1e21_V_per_m2": 5.38, "asymmetry": 0.13, "isotope": "17O", "quadrupole_coupling_size_MHz": 3.33, "highest_NQR_line_MHz": 0.995}}}, "structure": {"cell": {"a": 3.067, "b": 10.166, "c": 7.152}, "sites": [["Na", "4c", 0, 0.2515, 0.25], ["Ir", "4a", 0, 0, 0], ["O", "4c", 0, 0.9277, 0.25], ["O", "8f", 0, 0.385, 0.5574]], "relaxed_in": "r²SCAN", "starting_structure": "a calculated one from the Materials Project"}, "ground_state": {"method": "r²SCAN", "program": "our DFT code", "energy_above_hull_meV_per_atom": 0, "magnetic_order": "none"}, "repeats": [{"of": "a calculation of field gradients", "report": ["Electric field gradients at Ir, by VASP in r²SCAN, for the crystal at rest. Vzz is the tensor's principal value of largest size, in 10²¹ V/m², and η its asymmetry. C_Q is the size of eQVzz/h, for ¹⁹¹Ir, which has spin 3/2 and Q = +816 mb. Every atom is held where it was in our DFT code's calculation of the field gradients.", "Ir: Vzz = +14.5 towards a neighbouring O and η = 0.75, so ¹⁹¹Ir has C_Q = 285 MHz and its NQR line at 156 MHz.", "Vzz at other sites: Na +0.42, O1 +8.72, O2 +5.46.", "Spin–orbit coupling is left out, which can move the gradients at and beside Ir.", "In our tests in r²SCAN, gradients of over 10²¹ V/m² differed between the two codes by 2.5% in the median, and by 14% or more at one site in ten. At Ir, our DFT code's come from harder PAW data than its usual ones.", "The number of sites follows from the structure, which the repeat holds, so it isn't checked."]}], "notes_on_the_results": {"notes": ["Among the atoms of Ir, Vzz lies along 2 different directions.", "By Löwdin's projections, Ir's d orbitals hold 6.85 electrons, and dxy + dx²−y² − (dxz + dyz)/2 − dz² is +0.35, with z along the axis of Vzz. These counts move charge from anions to cations, so they compare only between sites with like neighbours, and to about 0.03 electron. A positive imbalance makes Vzz more positive, but uneven p orbitals, which aren't counted, often outweigh it.", "At Na, O1 and O2, a coarser mesh of k-points may change the gradient by up to a quarter, or by 0.04 × 10²¹ V/m² where it is small."]}, "run_times": {"this_property": ["Our DFT code, r²SCAN single point with electric field gradients, 2 runs (10 atoms, 800 eV cutoff): 20 s (1,800 k-points) and 33 s (3,600 k-points) on 16 vCPUs (AMD EPYC).", "Our DFT code, r²SCAN single point (10 atoms, 864 k-points, spin-polarised): 41 s on 16 vCPUs (AMD EPYC).", "Together these used 25 vCPU-minutes."]}}